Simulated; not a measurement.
{"material": "AgAl with Zn on 2 of 10 Al sites", "family": "alloyed compounds of solder joints and wire bonds", "design": {"compound": "AgAl", "pad_additive": "none", "pad_percent": 50, "solder_additive": "Zn", "solder_percent": 20}, "formula": "Ag5Al4Zn", "started_from": "a structure of the plain compound from a list of calculated crystals, which a learned potential may have relaxed", "space_group_of_that_start": "R-3m", "method": "r²SCAN, at 0 K, with the cell and atoms relaxed and without spin–orbit coupling", "check_against_measurements": {"summary": "For plain compounds the change of volume passed its check against diffraction, where differences between two missed by 1.6 percentage points (root mean square, 106 crystals), or 2.1 for those of Fe and Co (19). So did an additive's effect on it in alloys without Fe or Co, missing by 0.8 in 10 series. The heat was compared with calorimetry on 52 crystals, and on 11 additions, whose effects it missed by 3.7 kJ for each mole of atoms, against a bar of 2.5, and the energy above rivals is unchecked.", "properties": {"change of volume": {"bar": "missed, with an error in an additive's effect of 1.01 percentage points in alloys with Fe or Co, the only ones that missed, against a bar of 1 and 1.7 for predicting no change", "least_change_taken_as_resolved": "2.2 percentage points"}, "heat of reaction": {"bar": "missed, with an error in a change of 11 kJ for each mole of atoms, against a bar of 8 and 27 for predicting no change", "least_change_taken_as_resolved": "11.1 kJ/mol of atoms"}}}, "warnings": "The compound is in the lowest of the ordered structures that were tried, which isn't always the one that is known, and it may form only when hot or under pressure. Most measured compounds of Cu, Ni, Fe and Co give out more heat than is calculated, so a positive heat needn't mean that one doesn't form. The rivals are the elements and a list of binary compounds, calculated in the same way, with no solid solutions or ternary compounds. Phonons aren't tested.", "volume_change_on_forming_from_the_solid_elements_percent": -0.19, "heat_of_formation_kJ_per_mole_of_atoms": -1.08, "energy_above_its_rivals_kJ_per_mole_of_atoms": 1.37, "rivals_lowest_mixture_by_shares_of_the_atoms": {"AgAl": 0.8, "AgZn": 0.2}, "largest_move_of_an_atom_on_relaxing_angstrom": 0.05, "largest_strain_of_the_cells_shape_percent": 1.3, "passes_the_test_of_stability": true, "test_of_stability": "On relaxing, no atom moves by over 0.6 Å and the cell's shape strains by at most 12%. The crystal also lies at most 5 kJ for each mole of atoms above its rivals, or, if the compound without additives already lies above its own rivals, at most 5 kJ more than that.", "volume_cubic_angstrom_per_atom": 16.421, "density_g_per_cm3": 7.206, "structure_before_relaxing": {"cell_angstrom": [[5.0798, 0.0, 0.0], [2.5399, 7.3321, 0.0], [1.6933, 2.9328, 8.8332]], "symbols": ["Al", "Al", "Ag", "Ag", "Al", "Al", "Ag", "Ag", "Al", "Zn", "Ag", "Ag", "Al", "Al", "Ag", "Ag", "Al", "Zn", "Ag", "Ag"], "fractional_positions": [[0.24994, 0.74983, 0.12542], [0.15006, 0.45017, 0.87458], [0.04883, 0.1465, 0.63374], [0.35117, 0.0535, 0.36626], [0.04994, 0.14983, 0.12542], [0.95006, 0.85017, 0.87458], [0.84883, 0.5465, 0.63374], [0.15117, 0.4535, 0.36626], [0.84994, 0.54983, 0.12542], [0.75006, 0.25017, 0.87458], [0.64883, 0.9465, 0.63374], [0.95117, 0.8535, 0.36626], [0.64994, 0.94983, 0.12542], [0.55006, 0.65017, 0.87458], [0.44883, 0.3465, 0.63374], [0.75117, 0.2535, 0.36626], [0.44994, 0.34983, 0.12542], [0.35006, 0.05017, 0.87458], [0.24883, 0.7465, 0.63374], [0.55117, 0.6535, 0.36626]]}, "structure_after_relaxing": {"cell_angstrom": [[5.0583, -0.0066, -0.0003], [2.5203, 7.2569, 0.0073], [1.684, 2.9127, 8.9458]], "symbols": ["Al", "Al", "Ag", "Ag", "Al", "Al", "Ag", "Ag", "Al", "Zn", "Ag", "Ag", "Al", "Al", "Ag", "Ag", "Al", "Zn", "Ag", "Ag"], "fractional_positions": [[0.25146, 0.75116, 0.12264], [0.15018, 0.44761, 0.87457], [0.0471, 0.14693, 0.63376], [0.35165, 0.05367, 0.36705], [0.05017, 0.15069, 0.12296], [0.94744, 0.8522, 0.87461], [0.84895, 0.5453, 0.63344], [0.1517, 0.45331, 0.36674], [0.85167, 0.55136, 0.1222], [0.74973, 0.24768, 0.88042], [0.64784, 0.94747, 0.63321], [0.9521, 0.85306, 0.36709], [0.6497, 0.95191, 0.12281], [0.54808, 0.64987, 0.87476], [0.44778, 0.34555, 0.63378], [0.75149, 0.25368, 0.36693], [0.45124, 0.35127, 0.12256], [0.34982, 0.0475, 0.88041], [0.24959, 0.74659, 0.63304], [0.55232, 0.65318, 0.367]]}, "additives_sites": "One ordered arrangement, the lowest that the learned potential PET-MAD found on relaxing candidates. It also gave the starting volume.", "unused_percentage": "Where the design's additive is \"none\", nothing is added, and the percentage beside it has no effect.", "run_times": ["search of arrangements with the learned potential PET-MAD (20 atoms): 41 s on 16 vCPUs (AMD EPYC).", "r²SCAN relaxation of the cell, 2 runs (20 atoms): 378 to 1,346 s each on 16 vCPUs (Intel Xeon).", "r²SCAN bands in the DFT code (20 atoms): 105 s on 16 vCPUs (AMD EPYC)."]}